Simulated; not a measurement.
{"formula": "C9H7CrNO3", "space_group": "P-1", "property": "relaxed structure and formation energy", "method": {"name": "r²SCAN+rVV10", "program": "dft", "known_error": "On molecular and organic crystals with hydrogen in our tests, none with a Hubbard U, it put 14 formation energies 0.1 eV per atom below their measured enthalpies, and made volumes 5% too small, on average. Its competing phases and elements may have used any of our builds. Put on one zero, their energies agreed within 0.13 meV per atom in nine of ten, but about one magnetic run in fifty ended in another state."}, "notes": ["The hull is built from a list of measured and predicted phases of these elements, in the same method. Most of those were relaxed by a learned potential and then loosely by DFT, which in a few left the potential's cell as it was.", "In our tests the cohesive energies of 22 transition metals missed by 0.4 eV per atom on average, and a compound carries its elements' errors in proportion.", "The formation energy leaves out zero-point energy, which matters with so much hydrogen, and in our tests those of compounds rich in N–H bonds lay 0.06 to 0.19 eV per atom below their measured enthalpies.", "The cohesive energy is relative to free atoms, and not to free molecules.", "An organic compound can lie far above the hull and still keep, since its bonds change only over high barriers.", "The groups are judged by their atoms' distances, and leave out bonds to metals.", "A label such as H1 counts that element's sites, in the structure's order.", "Our list of phases has no other structure of this formula, so none was compared.", "In a crystal of molecules, the gap in r²SCAN+rVV10 was typically 35 to 45% narrower than by G₀W₀ in our tests."], "structure": {"cell": {"a": 6.914, "b": 7.149, "c": 9.278, "alpha": 82.63, "beta": 84.5, "gamma": 70.52}, "sites": [["N", "2i", 0.0516, 0.2595, 0.2802], ["H", "2i", 0.0273, 0.3428, 0.1832], ["H", "2i", 0.0563, 0.3287, 0.3673], ["H", "2i", 0.1276, 0.0499, 0.0522], ["H", "2i", 0.2131, 0.0124, 0.5101], ["H", "2i", 0.2492, 0.6811, 0.0651], ["H", "2i", 0.3343, 0.6463, 0.5228], ["H", "2i", 0.3448, 0.474, 0.3008], ["Cr", "2i", 0.4803, 0.8324, 0.2489], ["C", "2i", 0.1388, 0.0604, 0.2837], ["C", "2i", 0.1655, 0.9617, 0.1557], ["C", "2i", 0.2146, 0.9413, 0.4139], ["C", "2i", 0.2337, 0.7524, 0.1636], ["C", "2i", 0.2838, 0.7318, 0.4203], ["C", "2i", 0.2886, 0.6348, 0.2967], ["C", "2i", 0.3071, 0.2764, 0.6374], ["C", "2i", 0.344, 0.2926, 0.8918], ["C", "2i", 0.4369, 0.949, 0.7919], ["O", "2i", 0.1633, 0.3489, 0.5678], ["O", "2i", 0.2224, 0.3818, 0.9756], ["O", "2i", 0.3807, 0.8113, 0.8142]], "relaxed_in": "r²SCAN+rVV10", "before_relaxation": {"source": "a measured one from the Crystallography Open Database", "space_group": "P-1", "cell": {"a": 7.02, "b": 7.394, "c": 9.4, "alpha": 86.09, "beta": 86.59, "gamma": 69.46}, "sites": [["N", "2i", 0.0631, 0.2609, 0.2707], ["H", "2i", 0.0272, 0.3272, 0.1918], ["H", "2i", 0.0479, 0.3189, 0.3491], ["H", "2i", 0.1589, 0.0356, 0.055], ["H", "2i", 0.2021, 0.0161, 0.4816], ["H", "2i", 0.2475, 0.7041, 0.0618], ["H", "2i", 0.2972, 0.6803, 0.4879], ["H", "2i", 0.314, 0.5187, 0.2788], ["Cr", "2i", 0.4732, 0.8324, 0.2486], ["C", "2i", 0.1438, 0.0652, 0.2715], ["C", "2i", 0.1768, 0.966, 0.1424], ["C", "2i", 0.2031, 0.9548, 0.3982], ["C", "2i", 0.2358, 0.7657, 0.1466], ["C", "2i", 0.2649, 0.7507, 0.4014], ["C", "2i", 0.2785, 0.6524, 0.2765], ["C", "2i", 0.3232, 0.2844, 0.6298], ["C", "2i", 0.3435, 0.2939, 0.8891], ["C", "2i", 0.4395, 0.9612, 0.7743], ["O", "2i", 0.1881, 0.3615, 0.5566], ["O", "2i", 0.2234, 0.3788, 0.9718], ["O", "2i", 0.3827, 0.8291, 0.7878]]}}, "values": {"formation_energy_eV_per_atom": -0.295, "energy_above_hull_meV_per_atom": 322, "cohesive_energy_eV_per_atom": 5.19, "band_gap_eV": 3.18, "gap_is_direct": false, "least_direct_gap_eV": 3.2, "density_g_per_cm3": 1.78, "volume_Å3_per_atom": 10.19, "magnetic_order": "none", "covalent_groups_of_non_metals_per_formula_unit": {"C6H7N": 1, "CO": 3}, "dimensions_of_bonding": 0, "is_polar": false, "nearest_neighbours_Å": {"N–H": 1.01, "H–C": 1.08, "C–O": 1.16, "N–C": 1.35, "Cr–C": 1.79}, "neighbours": {"N": "2 H at 1.01 Å (118° apart) and 1 C at 1.35 Å", "H1": "1 N at 1.01 Å, facing 1 O at 2.29 Å (N–H···O 136°)", "H2": "1 N at 1.01 Å, facing 1 O at 2.10 Å (N–H···O 155°)", "H3, H4, H5, H6 and H7": "1 C at 1.08 Å", "Cr": "9 C (3 at 1.79 to 1.82 and 6 at 2.20 to 2.40 Å)", "C1": "1 N at 1.35 Å, 2 C at 1.42 Å and 1 Cr at 2.40 Å", "C2, C3, C4, C5 and C6": "1 H at 1.08 Å, 2 C at 1.41 to 1.42 Å (C–C–C 118 to 121°) and 1 Cr at 2.20 to 2.27 Å", "C7, C8 and C9": "1 O at 1.16 to 1.17 Å and 1 Cr at 1.79 to 1.82 Å (O–C–Cr 175 to 178°)", "O1, O2 and O3": "1 C at 1.16 to 1.17 Å"}, "lowest_mixture_of_other_formulas": [{"formula": "C", "share_of_atoms": 0.417}, {"formula": "NH3·H2O", "space_group": "Pbca", "share_of_atoms": 0.333, "formation_energy_eV_per_atom": -0.675}, {"formula": "CrO(OH)", "space_group": "Pmn2_1", "share_of_atoms": 0.191, "formation_energy_eV_per_atom": -1.982, "structure_is_from": "the Materials Project"}, {"formula": "CH4", "space_group": "I-43m", "share_of_atoms": 0.059, "formation_energy_eV_per_atom": -0.258, "structure_is_from": "the Materials Project"}], "energy_above_that_mixture_meV_per_atom": 322}, "measured": ["Measured at 150 K: a = 7.020 Å, b = 7.394 Å, c = 9.400 Å, α = 86.09°, β = 86.59° and γ = 69.46° (Camiolo et al., Chemical Communications, 2000; COD 7110822). The relaxed volume is 6.0% smaller. In the measured cell, the relaxed fractional coordinates put every atom but H within 0.28 Å of its measured place, and every H within 0.44 Å. A measured place of H is often rough, above all where it was found with X-rays, which hardly see H and put it too near the atom that it is bonded to.", "Measured: volume 10.85 Å³/atom (150 K, diffraction)."], "notes_on_the_results": {"notes": ["DFT reaches this structure both by itself and after a learned potential has taken the relaxation's first steps. No distortion of lower symmetry was looked for, except any that an order of spins or orbitals brings, so the crystal may be unstable against one.", "Its volume ends 6% smaller than in the measured structure from which it began. The calculation leaves out thermal and zero-point expansion.", "The strongest bonds, judged by their lengths, form separate CrC₉O₃NH₇ groups, and the shortest contact between those is H–O at 2.10 Å. Between atoms other than H it is O–O at 2.82 Å.", "The formation energy is relative to N₂ molecules, H₂ molecules, antiferromagnetic bcc Cr, graphite and O₂ molecules.", "No moments survive from a start with parallel spins.", "The band gap is indirect, from the zone-boundary point k = (0.5, 0, 0.5) to the zone-boundary point k = (0.5, 0, 0). The least direct gap lies at the zone-boundary point k = (0.5, 0, 0). Here k is in the reciprocal axes of the conventional cell."]}, "run_times": {"relaxation_and_ground_state": ["The learned potential PET-OMat, first guess at the structure, which DFT may not use (42 atoms): 35 s on 4 vCPUs (AMD EPYC).", "r²SCAN+rVV10 single point, 2 runs (42 atoms, spin-polarised): 14 s (3×3×3 k-mesh) and 14 s (24 k-points) on 16 vCPUs (AMD EPYC).", "r²SCAN+rVV10 relaxation, 5 runs (42 atoms): from 10 s (24 k-points, 2 steps) to 55 s (3×3×3 k-mesh, 19 steps) on 16 vCPUs (AMD EPYC), summing to 2.0 min.", "r²SCAN+rVV10 single point with band energies, 2 runs (42 atoms, 24 k-points): 15 s (bands at 92 k-points) and 17 s (bands at 45 k-points) on 16 vCPUs (AMD EPYC).", "Together these used 51 vCPU-minutes."]}}